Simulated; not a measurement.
{"formula": "SrMgPtAg", "space_group": "R3m", "property": "plasma frequency and Fermi velocity", "method": {"name": "r²SCAN", "program": "The DFT code and BoltzTraP2 26.3.1", "known_error": "In our tests on 28 metals, its plasma frequencies missed the measured ones by 13% in the median and were mostly too high, most of all in the magnets Fe and FeSn, at 1.7 and 2.6 times the measured."}, "notes": ["BoltzTraP2 interpolated the bands from 208 irreducible k-points. The sums over the Fermi surface are at 300 K, without spin–orbit coupling. The plasma frequency is Drude's, unscreened. All electrons are taken to have one mean free path λ, which isn't calculated. Correlations that make electrons heavier are left out."], "structure": {"cell": {"a": 4.597, "c": 15.813}, "sites": [["Sr", "3a", 0, 0, 0], ["Mg", "3a", 0, 0, 0.4865], ["Pt", "3a", 0, 0, 0.7989], ["Ag", "3a", 0, 0, 0.2029]], "relaxed_in": "r²SCAN", "starting_structure": "a calculated one from the Alexandria database"}, "values": {"plasma_frequency_eV": 4.62, "rms_fermi_velocity_1e5_m_per_s": 7.72, "resistivity_times_mean_free_path_1e-16_ohm_m2": 18.9, "lowest_plasma_frequency_eV": 3.55, "highest_plasma_frequency_eV": 5.07, "resistivity_times_mean_free_path_along_best_axis_1e-16_ohm_m2": 16.8, "resistivity_times_mean_free_path_along_worst_axis_1e-16_ohm_m2": 24.9}, "ground_state": {"method": "r²SCAN", "program": "dft", "energy_above_hull_meV_per_atom": 72, "magnetic_order": "none"}, "notes_on_the_results": {"notes": ["The plasma frequency is 5.07 eV in the ab plane and 3.55 along c, with a root mean square of 4.62. On their own k-mesh, these sums have 0.33 states per eV and atom at the Fermi level.", "The resistivity times λ is 16.8 × 10⁻¹⁶ Ω m² in the ab plane and 24.9 along c, with a harmonic mean of 18.9."]}, "run_times": {"this_property": ["r²SCAN single point with band energies, 3 runs (4 atoms, 675 k-points): from 16 s (bands at 80 k-points) to 33 s (bands at 320 k-points) on 4 vCPUs, summing to 69 s.", "BoltzTraP2, band interpolation and Boltzmann transport, 2 runs (4 atoms, 3 bands): 8 s (208 irreducible k-points) and 10 s (80 irreducible k-points) on 4 vCPUs (Intel Xeon).", "Together these used 5.8 vCPU-minutes."]}}